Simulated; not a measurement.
{"formula": "Ba3AlAs3", "space_group": "Pnma", "property": "band gap", "method": {"name": "HSE06, without phonons or spin–orbit coupling, but for the values that name the coupling", "program": "dft", "known_error": "In our tests on 150 semiconductors to which it gave 1 to 4 eV, HSE06 missed the measured gap by 0.3 eV on average, and was up to about 1 eV too narrow in ionic ones."}, "notes": ["In our tests on 16 gaps under 4 eV, HSE06 with the coupling was 0.2 eV narrower than measured on average, and it can be 1 eV narrower in an ionic crystal."], "structure": {"cell": {"a": 13.871, "b": 4.534, "c": 14.203}, "sites": [["Ba", "4c", 0.0851, 0.25, 0.1058], ["Ba", "4c", 0.2768, 0.25, 0.3009], ["Ba", "4c", 0.3686, 0.25, 0.9969], ["Al", "4c", 0.0591, 0.25, 0.7061], ["As", "4c", 0.032, 0.25, 0.342], ["As", "4c", 0.0829, 0.25, 0.8792], ["As", "4c", 0.224, 0.25, 0.6292]], "relaxed_in": "r²SCAN+rVV10", "starting_structure": "a guess, made by putting other elements into another crystal's structure, and relaxing or resizing it with learned potentials"}, "values": {"band_gap_eV": 1.0, "gap_type": "direct", "valence_top_at": "Γ", "conduction_bottom_at": "Γ", "least_direct_gap_eV": 1.0, "band_gap_with_spin_orbit_eV": 0.94}, "ground_state": {"method": "r²SCAN+rVV10", "program": "dft", "energy_above_hull_meV_per_atom": 35, "band_gap_eV": 0.71, "magnetic_order": "none"}, "notes_on_the_results": {"notes": ["The gap with spin–orbit coupling is HSE06's, less the 0.06 eV that the coupling takes from the gap in r²SCAN on this structure.", "The remaining notes are on the crystal's structure and ground state.", "The crystal lies 35 meV per atom above another structure of this formula, a measured one (COD 1540502) in space group Cmce."]}, "run_times": {"this_property": ["HSE06 single point with band energies (28 atoms, 6 k-points, bands at 5 k-points): 44 s on 32 vCPUs (Intel Xeon).", "r²SCAN single point (28 atoms, 12 k-points): 54 s on 4 vCPUs (Intel Xeon).", "r²SCAN single point (28 atoms, 60 k-points): 11 s on 16 vCPUs (Intel Xeon).", "r²SCAN single point with band energies, 2 runs (28 atoms, 32 k-points): 28 s (bands at 4 k-points) and 39 s (bands at 62 k-points) on 16 vCPUs.", "r²SCAN+SOC single point with band energies (28 atoms, 20 k-points, with a search for the band edges over many further k-points): 72 s on 16 vCPUs (Intel Xeon).", "Together these used 67 vCPU-minutes.", "Of these, the runs added for a study of the band edges with spin–orbit coupling (methods run: r²SCAN, r²SCAN+SOC) used 44 vCPU-minutes.", "A calculation may also rest on runs that weren't added for it."]}}